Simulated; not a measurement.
{"formula": "RbTl2GeS3", "space_group": "C2/m", "property": "band gap", "method": {"name": "HSE06, without phonons or spin–orbit coupling, but for the values that name the coupling", "program": "dft", "known_error": "In our tests on 56 compounds of Tl, Pb or Bi, HSE06 without spin–orbit coupling missed the measured gap by 0.5 eV on average, and was usually too wide."}, "notes": ["HSE06's band edges were sought on its k-mesh, at points where the ground state's bands lie at or near their edges, and where its own levels pointed to a narrower gap. So a place that symmetry doesn't fix is usually taken from those bands, and is only rough.", "The change that spin–orbit coupling makes to the gap is from HSE06 made self-consistent with it.", "In our tests on 16 gaps under 4 eV, HSE06 with the coupling was 0.2 eV narrower than measured on average, and it can be 1 eV narrower in an ionic crystal.", "Coordinates of k are in the reciprocal axes of the conventional cell."], "values": {"band_gap_eV": 2.25, "gap_type": "indirect", "valence_top_at": "near k = (0.35, 0.06, −0.57)", "conduction_bottom_at": "zone-boundary point k = (0, 1, 0)", "least_direct_gap_eV": 2.43, "least_direct_gap_at": "zone-boundary point k = (0, 1, 0)", "band_gap_with_spin_orbit_eV": 2.04, "least_direct_gap_with_spin_orbit_eV": 2.2}, "structure": {"cell": {"a": 8.637, "b": 12.452, "c": 8.1, "beta": 112.66}, "sites": [["Rb", "4g", 0, 0.1579, 0], ["Tl", "4f", 0.25, 0.25, 0.5], ["Tl", "4i", 0.2973, 0, 0.8123], ["Ge", "4i", 0.3854, 0, 0.3529], ["S", "4i", 0.1399, 0, 0.3784], ["S", "8j", 0.0841, 0.3553, 0.7929]], "relaxed_in": "r²SCAN+rVV10", "starting_structure": "a calculated one, made by putting other elements into a structure from the Materials Project or the Crystallography Open Database and relaxing it with the learned potential PET-OMat"}, "ground_state": {"method": "r²SCAN+rVV10", "program": "dft", "energy_above_hull_meV_per_atom": 16, "band_gap_eV": 1.84, "band_gap_with_spin_orbit_eV": 1.62, "magnetic_order": "none"}, "run_times": {"this_property": ["HSE06 single point with band energies, 2 runs (14 atoms): 13 s (12 k-points, bands at 3 k-points) and 27 s (3×3×3 k-mesh, bands at 8 k-points) on 16 vCPUs (AMD EPYC).", "HSE06+SOC single point with band energies (14 atoms, 12 k-points, bands at 3 k-points): 2.3 min on 32 vCPUs (Intel Xeon).", "Together these used 85 vCPU-minutes."]}}